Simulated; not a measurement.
{"formula": "Na2CdZrS4", "space_group": "P2/m", "property": "relaxed structure and formation energy", "method": {"name": "r²SCAN", "program": "dft", "known_error": "On compounds other than oxides and halides in our tests, it missed measured formation enthalpies by 0.06 eV per atom and volumes by 1.6% on average. Its competing phases and elements may have used any of our builds. Put on one zero, their energies agreed within 0.13 meV per atom in nine of ten, but about one magnetic run in fifty ended in another state."}, "notes": ["A learned potential took the relaxation's first steps, and DFT finished it. No distortion of lower symmetry was looked for, except any that an order of spins or orbitals brings, so the crystal may be unstable against one.", "The hull is built from a list of measured and predicted phases of these elements, in the same method. Most of those were relaxed by a learned potential and then loosely by DFT, which in a few left the potential's cell as it was.", "In our tests the cohesive energies of 22 transition metals missed by 0.4 eV per atom on average, and a compound carries its elements' errors in proportion.", "A label such as Na1 counts that element's sites, in the structure's order.", "Our list of phases has no other structure of this formula, so none was compared.", "The gap in r²SCAN is typically 20 to 30% too narrow, by our tests."], "values": {"formation_energy_eV_per_atom": -1.446, "energy_above_hull_meV_per_atom": 44, "cohesive_energy_eV_per_atom": 4.04, "band_gap_eV": 1.12, "gap_is_direct": false, "least_direct_gap_eV": 1.21, "density_g_per_cm3": 3.73, "volume_Å3_per_atom": 21.02, "magnetic_order": "none", "dimensions_of_bonding": 3, "is_polar": false, "nearest_neighbours_Å": {"Zr–S": 2.58, "Cd–S": 2.66, "Na–S": 2.79}, "neighbours": {"Na1": "6 S (4 at 2.89 and 2 at 3.00 Å) [NaS₆ octahedron, angles 82 to 98°]", "Na2": "6 S (2 at 2.79 and 4 at 2.85 Å) [NaS₆ octahedron, angles 81 to 99°]", "Cd": "6 S (4 at 2.66 and 2 at 2.81 Å) [CdS₆ octahedron, angles 84 to 96°]", "Zr": "6 S (2 at 2.58 and 4 at 2.60 Å) [ZrS₆ octahedron, angles 86 to 94°]", "S1": "1 Zr at 2.58 Å, 2 Cd at 2.66 Å and 3 Na (2 at 2.85 and 1 at 3.00 Å)", "S2": "2 Zr at 2.60 Å, 3 Na (1 at 2.79 and 2 at 2.89 Å) and 1 Cd at 2.81 Å"}, "shortest_distances_of_other_pairs_Å": {"Na–Na": 3.81, "Cd–Cd": 3.81, "Zr–Zr": 3.81, "Cd–Zr": 3.87, "Na–Cd": 3.96, "Na–Zr": 3.96}, "lowest_mixture_of_other_formulas": [{"formula": "Na2ZrS3", "space_group": "C2/m", "share_of_atoms": 0.75, "formation_energy_eV_per_atom": -1.718, "structure_is_from": "the Materials Project"}, {"formula": "CdS", "space_group": "P6_3mc", "share_of_atoms": 0.25, "formation_energy_eV_per_atom": -0.81, "structure_is_from": "the Materials Project"}], "energy_above_that_mixture_meV_per_atom": 44}, "structure": {"cell": {"a": 6.728, "b": 3.809, "c": 6.956, "beta": 109.37}, "sites": [["Na", "1a", 0, 0, 0], ["Na", "1e", 0.5, 0.5, 0], ["Cd", "1f", 0, 0.5, 0.5], ["Zr", "1g", 0.5, 0, 0.5], ["S", "2m", 0.2534, 0, 0.7166], ["S", "2n", 0.2773, 0.5, 0.2737]], "relaxed_in": "r²SCAN", "before_relaxation": {"source": "a calculated one from the Alexandria database", "space_group": "P2/m", "cell": {"a": 6.797, "b": 3.824, "c": 7.024, "beta": 109.55}, "sites": [["Na", "1a", 0, 0, 0], ["Na", "1e", 0.5, 0.5, 0], ["Cd", "1f", 0, 0.5, 0.5], ["Zr", "1g", 0.5, 0, 0.5], ["S", "2m", 0.2535, 0, 0.7147], ["S", "2n", 0.2792, 0.5, 0.2737]]}}, "notes_on_the_results": {"notes": ["Through its 6 S, Na1 shares edges with 6 Na, 4 Cd and 2 Zr, and corners with 6 Zr. Through its 6 S, Na2 shares edges with 6 Na, 2 Cd and 4 Zr, and corners with 6 Cd. Through its 6 S, Cd shares edges with 6 Na, 2 Cd and 4 Zr, and corners with 6 Na. Through its 6 S, Zr shares edges with 6 Na, 4 Cd and 2 Zr, and corners with 6 Na.", "The formation energy is relative to bcc Na, hcp Cd, ω-Zr (lower in r²SCAN than its usual form) and orthorhombic S₈.", "No moments survive from a start with parallel spins.", "The band gap is indirect, from the zone-boundary point k = (0.5, 0, 0) to Γ. The least direct gap lies at the zone-boundary point k = (0.5, 0, −0.5). Here k is in the reciprocal axes of the conventional cell."]}, "run_times": {"relaxation_and_ground_state": ["The learned potential PET-MAD, first guess at the structure, which DFT may not use (8 atoms): 14 s on 4 vCPUs (Intel Xeon).", "r²SCAN single point, 2 runs (8 atoms): 18 s (54 k-points, spin-polarised) and 25 s (240 k-points) on 4 vCPUs (Intel Xeon).", "r²SCAN relaxation (8 atoms, 54 k-points, 5 steps): 17 s on 4 vCPUs (Intel Xeon).", "r²SCAN single point with band energies, 2 runs (8 atoms, 54 k-points): 12 s (bands at 27 k-points) and 18 s (bands at 125 k-points) on 4 vCPUs (Intel Xeon).", "Together these used 6.9 vCPU-minutes."]}}